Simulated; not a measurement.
{"formula": "BAs", "space_group": "F-43m", "property": "phonon spectrum", "method": {"name": "harmonic phonons by finite displacements in r²SCAN", "program": "The DFT code for the forces and phonopy 4.13 for the interpolation, with our own scripts for the force constants and sums", "known_error": "In our tests of r²SCAN on insulators without moments, the highest optical frequency at Γ, without any longitudinal shift, was typically 1.3% from the measured one (91 crystals) and the entropy at 298 K 1.2% (62), with nine in ten within about 6 and 4%, but one soft polar mode was 30% too low."}, "notes": ["The force constants are from frozen waves at 16 distinct wavevectors, on a superlattice that is at least 20 Å across.", "The LO–TO splitting is from Born charges and ε∞ found by perturbation theory with r²SCAN.", "The optical frequencies at Γ are without the shift of the longitudinal modes.", "The sums over the modes are given whether or not the crystal survives to each temperature, and leave out anharmonicity and thermal expansion.", "An instability between the calculated wavevectors could be missed, as could a weak one to a uniform strain.", "The Debye temperature is that of a Debye spectrum with the same mean frequency, and can lie far from the usual one, which rests on the sound waves.", "The dispersion's lines are in the reciprocal axes of the conventional cell, and run from Γ up to the wave that doubles the primitive cell. A point with * is interpolated, which is least sure for the lowest branches, and can make a real mode imaginary. At ζ = 0 the longitudinal modes have their shift for that direction.", "The remaining notes are on the crystal's structure and ground state.", "The gap in r²SCAN is typically 20 to 30% too narrow, by our tests."], "structure": {"cell": {"a": 4.784}, "sites": [["B", "4a", 0, 0, 0], ["As", "4c", 0.25, 0.25, 0.25]], "relaxed_in": "r²SCAN", "starting_structure": "a measured one from the Crystallography Open Database"}, "values": {"has_imaginary_modes": false, "highest_frequency_cm-1": 737, "optical_frequencies_at_gamma_cm-1": [697, 697, 697], "highest_longitudinal_frequency_at_gamma_cm-1": 699, "frequencies_at_zone_boundary_cm-1": {"L": [144, 144, 313, 668, 668, 706], "X": [199, 199, 323, 626, 626, 737]}, "dispersion_cm-1": {"(ζ, 0, 0)": {"ζ = 0": [0, 0, 0, 697, 697, 699], "ζ = 1/4*": [90, 90, 126, 682, 682, 705], "ζ = 1/2*": [155, 155, 232, 651, 651, 717], "ζ = 3/4*": [189, 189, 300, 633, 633, 731], "ζ = 1": [199, 199, 323, 626, 626, 737]}, "(ζ, ζ, 0)": {"ζ = 0": [0, 0, 0, 697, 697, 699], "ζ = 1/4*": [104, 128, 173, 677, 680, 698], "ζ = 1/2*": [169, 225, 260, 641, 651, 699], "ζ = 3/4*": [193, 254, 291, 624, 632, 713], "ζ = 1": [199, 199, 323, 626, 626, 737]}, "(ζ, ζ, ζ)": {"ζ = 0": [0, 0, 0, 697, 697, 699], "ζ = 1/8*": [69, 69, 121, 689, 689, 700], "ζ = 1/4*": [116, 116, 223, 677, 677, 702], "ζ = 3/8*": [138, 138, 290, 670, 670, 705], "ζ = 1/2": [144, 144, 313, 668, 668, 706]}}, "density_of_states": {"bin_width_cm-1": 40, "percent_of_modes": [0, 0, 2, 7, 14, 11, 9, 8, 0, 0, 0, 0, 0, 0, 0, 15, 17, 16, 1]}, "mean_frequency_cm-1": 439, "mean_frequency_by_element_cm-1": {"B": 637, "As": 242}, "debye_temperature_of_the_mean_frequency_K": 843, "widest_gap_cm-1": 296, "branch_groups": [{"branches": 3, "range_cm-1": [0, 323], "kinetic_energy_percent": {"As": 94}}, {"branches": 3, "range_cm-1": [619, 737], "kinetic_energy_percent": {"B": 94}}], "zero_point_energy_meV_per_atom": 81.7, "vibrational_free_energy_meV_per_atom": {"50 K": 82, "100 K": 81, "200 K": 74, "298 K": 62, "600 K": -10, "1000 K": -158}, "vibrational_entropy_J_per_K_mol_atoms": {"50 K": 0.5, "100 K": 3.1, "200 K": 9.5, "298 K": 15.4, "600 K": 29.4, "1000 K": 41.3}, "isochoric_heat_capacity_J_per_K_mol_atoms": {"50 K": 1.6, "100 K": 6.3, "200 K": 12.7, "298 K": 17.0, "600 K": 22.3, "1000 K": 23.9}, "isochoric_specific_heat_at_298_K_J_per_g_K": 0.397, "mean_on_site_force_constant_N_per_m": {"B": 268, "As": 321}, "rms_displacement_along_one_axis_at_298_K_Å": {"B": 0.064, "As": 0.054}, "rms_displacement_along_one_axis_at_0_K_Å": {"B": 0.053, "As": 0.033}}, "measured": ["The measured highest Raman-active phonon that isn't an LO mode is 698 cm⁻¹, with boron enriched in boron-11, at 294 K, by Raman spectroscopy, on a single crystal (Sun et al., arXiv:1910.02152, 2019).", "A measured frequency includes anharmonicity, which a harmonic one leaves out, and a mode that the measurement doesn't see can lie higher.", "Measured: Debye temperature 668 K (single crystal, calorimetric, low-temperature heat capacity).", "Measured: Debye temperature 800 K (zincblende).", "Measured: heat capacity 34.99 J/(mol K) (298 K).", "Measured: heat capacity 34.98 J/(mol K), or 17.49 J/(K·mol of atoms) (300 K, handbook value).", "Measured: heat capacity 34.99 J/(mol K), or 17.5 J/(K·mol of atoms) (298 K).", "Measured: highest zone-centre phonon 697.7 cm⁻¹ (zinc blende, single crystal, Raman spectroscopy).", "Measured: highest zone-centre phonon 698 cm⁻¹ (zinc blende, single crystal, 294 K, Raman spectroscopy).", "Measured: standard entropy 31.5 J/(mol K) (298 K).", "Measured: zone-centre LO phonon 714 cm⁻¹ (zinc blende, Raman scattering)."], "ground_state": {"method": "r²SCAN", "program": "dft", "energy_above_hull_meV_per_atom": 19, "magnetic_order": "none"}, "notes_on_the_results": {"notes": ["The zone's boundary is listed only where a wave doubles the cell. The softest mode there has 90% of its kinetic energy on As, and moves the atoms mostly across the wavevector. As moves furthest."]}, "run_times": {"this_property": ["r²SCAN single point, 16 runs: from 2 s (2 atoms, 12×12×12 k-mesh) to 29 s (6 atoms, 576 k-points) on 4 vCPUs (Intel Xeon), summing to 5.8 min.", "r²SCAN single point, 30 runs (12 atoms, 288 k-points): 11 to 51 s each on 16 vCPUs (Intel Xeon), summing to 8.5 min.", "r²SCAN DFPT permittivity and Born charges with their ground state (2 atoms, 7×7×7 k-mesh, 8×8×8 k-mesh for the field's response in a reduced basis): 21 s on 4 vCPUs (Intel Xeon).", "phonopy, phonon spectrum and thermal properties from given force constants (2 atoms): 9 s on 4 vCPUs (AMD EPYC).", "phonopy, phonon density of states from given force constants (2 atoms): 4 s on 4 vCPUs (AMD EPYC).", "phonopy, phonon dispersion from given force constants (2 atoms): 9 s on 4 vCPUs (AMD EPYC).", "Together these used 2.7 vCPU-hours."]}}